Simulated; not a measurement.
{"series": "Ions by the loss of NHMe from BH₃₋ₙ(NHMe)ₙ, in the gas", "what_changes": "the number of H ligands that NHMe replaces, n", "about": "These values are gathered from the members' own records, and the series may have further members that aren't given here. A pair of members is compared in the methods that have both. The methods disagree on it if two put it in opposite orders, each by more than any stated margin, and it's otherwise too close to tell if one is within that margin. Signs are counted likewise. A percentage is null where the mean size is within the margin. Agreement between methods doesn't show that they're right.", "quantities": [{"quantity": "the threshold at 0 K of dissociative attachment, with the electron on what is lost, in eV", "methods_and_checks": ["A threshold is the least energy that an electron has to bring for the parts at rest, with no barrier or resonance calculated, and a negative one means that the step gives out energy. Single points in PySCF, in a triple-zeta basis with diffuse functions (quadruple zeta for CCSD(T)), on ωB97X-D3(BJ) structures, with a shared spin–orbit shift and, unless the value is vertical, zero-point energy. A member may never have been made. Each ion has the lowest form that any start reached. Other isomers weren't searched for, and may lie lower. Thresholds of attachment aren't checked against measurements."], "members": [{"member": "e⁻ + BH2(NHMe) → BH2 + NHMe⁻", "ωB97M-V": 5.52, "PBE0-D3(BJ)": 5.47, "r²SCAN-D4": 5.3, "B2GP-PLYP-D3(BJ)": 5.43, "CCSD(T)": 5.42}, {"member": "e⁻ + BH(NHMe)2 → BH(NHMe) + NHMe⁻", "ωB97M-V": 4.91, "PBE0-D3(BJ)": 4.82, "r²SCAN-D4": 4.64, "B2GP-PLYP-D3(BJ)": 4.83, "CCSD(T)": 4.8}, {"member": "e⁻ + B(NHMe)3 → B(NHMe)2 + NHMe⁻", "ωB97M-V": 4.75, "PBE0-D3(BJ)": 4.6, "r²SCAN-D4": 4.43, "B2GP-PLYP-D3(BJ)": 4.64, "CCSD(T)": 4.63}], "agreement": {"margin": 0.05, "all methods": {"on_each_member's_sign": {"agree": 3, "disagree": 0}, "on_each_pair's_order": {"agree": 3, "disagree": 0}}, "PBE0-D3(BJ) against ωB97M-V": {"on_each_member's_sign": {"agree": 3, "disagree": 0}, "on_each_pair's_order": {"agree": 3, "disagree": 0}, "mean_difference": -0.0967, "mean_absolute_difference_as_percent_of_the_mean_size": 1.9, "mean_absolute_difference_in_changes_between_members_as_percent_of_their_mean_size": 13.0}, "r²SCAN-D4 against ωB97M-V": {"on_each_member's_sign": {"agree": 3, "disagree": 0}, "on_each_pair's_order": {"agree": 3, "disagree": 0}, "mean_difference": -0.27, "mean_absolute_difference_as_percent_of_the_mean_size": 5.3, "mean_absolute_difference_in_changes_between_members_as_percent_of_their_mean_size": 13.0}, "B2GP-PLYP-D3(BJ) against ωB97M-V": {"on_each_member's_sign": {"agree": 3, "disagree": 0}, "on_each_pair's_order": {"agree": 3, "disagree": 0}, "mean_difference": -0.0933, "mean_absolute_difference_as_percent_of_the_mean_size": 1.8, "mean_absolute_difference_in_changes_between_members_as_percent_of_their_mean_size": 3.9}, "CCSD(T) against ωB97M-V": {"on_each_member's_sign": {"agree": 3, "disagree": 0}, "on_each_pair's_order": {"agree": 3, "disagree": 0}, "mean_difference": -0.11, "mean_absolute_difference_as_percent_of_the_mean_size": 2.2, "mean_absolute_difference_in_changes_between_members_as_percent_of_their_mean_size": 2.6}}}, {"quantity": "the threshold at 0 K of dissociative ionisation, in eV", "methods_and_checks": ["A threshold is the least energy that an electron has to bring for the parts at rest, with no barrier or resonance calculated, and a negative one means that the step gives out energy. Single points in PySCF, in a triple-zeta basis with diffuse functions (quadruple zeta for CCSD(T)), on ωB97X-D3(BJ) structures, with a shared spin–orbit shift and, unless the value is vertical, zero-point energy. A member may never have been made. Each ion has the lowest form that any start reached. Other isomers weren't searched for, and may lie lower. The check that follows covers only the members that are marked as within it. On 16 measured thresholds of dissociative ionisation (of halomethanes, three hydrides and three carbonyls), ωB97M-V is off by a mean of 0.25 eV (2.1%), which passes the limit of 3% that was set beforehand, as do its trends."], "members": [{"member": "e⁻ + BH2(NHMe) → BH2⁺ + NHMe + 2 e⁻", "ωB97M-V": 14.07, "PBE0-D3(BJ)": 14.17, "r²SCAN-D4": 14.1, "B2GP-PLYP-D3(BJ)": 14.0, "CCSD(T)": 14.07}, {"member": "e⁻ + BH(NHMe)2 → BH(NHMe)⁺ + NHMe + 2 e⁻", "ωB97M-V": 11.8, "PBE0-D3(BJ)": 11.85, "r²SCAN-D4": 11.71, "B2GP-PLYP-D3(BJ)": 11.77, "CCSD(T)": 11.86}, {"member": "e⁻ + B(NHMe)3 → B(NHMe)2⁺ + NHMe + 2 e⁻", "ωB97M-V": 10.35, "PBE0-D3(BJ)": 10.32, "r²SCAN-D4": 10.2, "B2GP-PLYP-D3(BJ)": 10.31, "CCSD(T)": 10.43}], "agreement": {"margin": 0.05, "all methods": {"on_each_member's_sign": {"agree": 3, "disagree": 0}, "on_each_pair's_order": {"agree": 3, "disagree": 0}}, "PBE0-D3(BJ) against ωB97M-V": {"on_each_member's_sign": {"agree": 3, "disagree": 0}, "on_each_pair's_order": {"agree": 3, "disagree": 0}, "mean_difference": 0.04, "mean_absolute_difference_as_percent_of_the_mean_size": 0.5, "mean_absolute_difference_in_changes_between_members_as_percent_of_their_mean_size": 3.5}, "r²SCAN-D4 against ωB97M-V": {"on_each_member's_sign": {"agree": 3, "disagree": 0}, "on_each_pair's_order": {"agree": 3, "disagree": 0}, "mean_difference": -0.07, "mean_absolute_difference_as_percent_of_the_mean_size": 0.7, "mean_absolute_difference_in_changes_between_members_as_percent_of_their_mean_size": 4.8}, "B2GP-PLYP-D3(BJ) against ωB97M-V": {"on_each_member's_sign": {"agree": 3, "disagree": 0}, "on_each_pair's_order": {"agree": 3, "disagree": 0}, "mean_difference": -0.0467, "mean_absolute_difference_as_percent_of_the_mean_size": 0.4, "mean_absolute_difference_in_changes_between_members_as_percent_of_their_mean_size": 1.1}, "CCSD(T) against ωB97M-V": {"on_each_member's_sign": {"agree": 3, "disagree": 0}, "on_each_pair's_order": {"agree": 3, "disagree": 0}, "mean_difference": 0.0467, "mean_absolute_difference_as_percent_of_the_mean_size": 0.4, "mean_absolute_difference_in_changes_between_members_as_percent_of_their_mean_size": 2.2}}}, {"quantity": "the threshold at 0 K of dissociative attachment, with the electron on what remains, in eV", "methods_and_checks": ["A threshold is the least energy that an electron has to bring for the parts at rest, with no barrier or resonance calculated, and a negative one means that the step gives out energy. Single points in PySCF, in a triple-zeta basis with diffuse functions (quadruple zeta for CCSD(T)), on ωB97X-D3(BJ) structures, with a shared spin–orbit shift and, unless the value is vertical, zero-point energy. A member may never have been made. Each ion has the lowest form that any start reached. Other isomers weren't searched for, and may lie lower. Thresholds of attachment aren't checked against measurements."], "members": [{"member": "e⁻ + BH2(NHMe) → BH2⁻ + NHMe", "note": "The singlet of BH2⁻ lies too close to its triplet to be sure of its spin.", "ωB97M-V": 5.64, "PBE0-D3(BJ)": 5.34, "r²SCAN-D4": 5.07, "B2GP-PLYP-D3(BJ)": 5.65, "CCSD(T)": 5.59}, {"member": "e⁻ + BH(NHMe)2 → BH(NHMe)⁻ + NHMe", "ωB97M-V": 5.31, "PBE0-D3(BJ)": 5.25, "r²SCAN-D4": 5.09, "B2GP-PLYP-D3(BJ)": 5.35, "CCSD(T)": 5.21}, {"member": "e⁻ + B(NHMe)3 → B(NHMe)2⁻ + NHMe", "ωB97M-V": 4.97, "PBE0-D3(BJ)": 4.85, "r²SCAN-D4": 4.68, "B2GP-PLYP-D3(BJ)": 4.94, "CCSD(T)": 4.85}], "agreement": {"margin": 0.05, "all methods": {"on_each_member's_sign": {"agree": 3, "disagree": 0}, "on_each_pair's_order": {"agree": 2, "disagree": 0, "too_close_to_tell": 1}}, "PBE0-D3(BJ) against ωB97M-V": {"on_each_member's_sign": {"agree": 3, "disagree": 0}, "on_each_pair's_order": {"agree": 3, "disagree": 0}, "mean_difference": -0.16, "mean_absolute_difference_as_percent_of_the_mean_size": 3.0, "mean_absolute_difference_in_changes_between_members_as_percent_of_their_mean_size": 35.8}, "r²SCAN-D4 against ωB97M-V": {"on_each_member's_sign": {"agree": 3, "disagree": 0}, "on_each_pair's_order": {"agree": 2, "disagree": 0, "too_close_to_tell": 1}, "mean_difference": -0.36, "mean_absolute_difference_as_percent_of_the_mean_size": 6.8, "mean_absolute_difference_in_changes_between_members_as_percent_of_their_mean_size": 52.2}, "B2GP-PLYP-D3(BJ) against ωB97M-V": {"on_each_member's_sign": {"agree": 3, "disagree": 0}, "on_each_pair's_order": {"agree": 3, "disagree": 0}, "mean_difference": 0.00667, "mean_absolute_difference_as_percent_of_the_mean_size": 0.5, "mean_absolute_difference_in_changes_between_members_as_percent_of_their_mean_size": 10.4}, "CCSD(T) against ωB97M-V": {"on_each_member's_sign": {"agree": 3, "disagree": 0}, "on_each_pair's_order": {"agree": 3, "disagree": 0}, "mean_difference": -0.09, "mean_absolute_difference_as_percent_of_the_mean_size": 1.7, "mean_absolute_difference_in_changes_between_members_as_percent_of_their_mean_size": 10.4}}}]}